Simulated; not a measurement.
{"formula": "Sr3Ni2Zn2As4", "space_group": "P-3m1", "property": "plasma frequency and Fermi velocity", "method": {"name": "r²SCAN", "program": "The DFT code and BoltzTraP2 26.3.1", "known_error": "In our tests on 28 metals, its plasma frequencies missed the measured ones by 13% in the median and were mostly too high, most of all in the magnets Fe and FeSn, at 1.7 and 2.6 times the measured."}, "notes": ["BoltzTraP2 interpolated the bands from 716 irreducible k-points. The sums over the Fermi surface are at 300 K, without spin–orbit coupling. The plasma frequency is Drude's, unscreened. All electrons are taken to have one mean free path λ, which isn't calculated. Correlations that make electrons heavier are left out.", "These are the figures of the magnetic order that is given, and can change much with that order."], "caution": "Some of these results are doubtful; see the notes after them.", "structure": {"cell": {"a": 4.126, "c": 16.288}, "sites": [["Sr", "1a", 0, 0, 0], ["Sr", "2c", 0, 0, 0.2737], ["Ni", "2d", "1/3", "2/3", 0.1369], ["Zn", "2d", "1/3", "2/3", 0.5571], ["As", "2d", "1/3", "2/3", 0.3973], ["As", "2d", "1/3", "2/3", 0.8626]], "relaxed_in": "r²SCAN", "starting_structure": "a calculated one from the Alexandria database"}, "values": {"plasma_frequency_eV": 2.95, "rms_fermi_velocity_1e5_m_per_s": 4.07, "resistivity_times_mean_free_path_1e-16_ohm_m2": 27.9, "lowest_plasma_frequency_eV": 0.14, "highest_plasma_frequency_eV": 3.61, "resistivity_times_mean_free_path_along_best_axis_1e-16_ohm_m2": 18.6, "resistivity_times_mean_free_path_along_worst_axis_1e-16_ohm_m2": null, "spin_polarisation_of_current_percent": -10}, "ground_state": {"method": "r²SCAN", "program": "dft", "energy_above_hull_meV_per_atom": 57, "magnetic_order": "ferromagnetic", "kind_of_order_is_decided_in_this_method": false}, "notes_on_the_results": {"notes": ["The plasma frequency is 3.61 eV in the ab plane and 0.14 along c, with a root mean square of 2.95.", "The resistivity times λ is 18.6 × 10⁻¹⁶ Ω m² in the ab plane and 9100 along c, with a harmonic mean of 27.9. A product of over 999 isn't given as a value, since it is only rough, and the k-mesh's noise can make it far too low.", "The mean plasma frequency is 1.98 eV for the majority spin and 2.19 eV for the minority spin, which add in squares. In these sums the two spins have 0.08 and 0.35 states per eV and atom, with root-mean-square velocities of 6.23 and 3.36 × 10⁵ m/s. With one relaxation time, the current's spin polarisation is 10%, in favour of the minority spin.", "A plasma frequency under 0.2 eV may be mostly the k-mesh's noise.", "The remaining notes are on the crystal's structure and ground state.", "The magnetic order is undecided, since the lowest states are too close to rank with confidence. DFT often gives a metal weak moments that the real one lacks, so this one's may not be real."]}, "run_times": {"this_property": ["r²SCAN single point with band energies, 7 runs (11 atoms, 450 k-points, spin-polarised): from 20 s (bands at 42 k-points) to 61 s (bands at 716 k-points) on 16 vCPUs (AMD EPYC), summing to 4.9 min.", "BoltzTraP2, band interpolation and Boltzmann transport, 4 runs (11 atoms, 12 bands): from 6 s (101 irreducible k-points) to 9 s (716 irreducible k-points) on 4 vCPUs (Intel Xeon), summing to 30 s.", "Together these used 81 vCPU-minutes."]}}